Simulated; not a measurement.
{"material": "amorphous SiO₂/largely crystalline HfO₂ with an oxide layer of 50% La and 50% Ra", "family": "dipole layers between amorphous silica and largely crystalline hafnia", "design": {"dopant": "La", "codopant": "Ra", "share": 50}, "added_cations_1e14_per_cm2": {"La": 3.63, "Ra": 3.63}, "method": "Learned potentials made this structure. NEP89 quenched the two films, and PET-MAD relaxed them, and then, with every mass set to 25 u, melted the middle of the stack at 5000 K, held it at 3200 K for 4.5 ps, cooled it to 1400 K in 9 ps and then to 100 K, and relaxed it. r²SCAN at 500 eV (PAW, Γ point, dipole correction) then relaxed it for up to 12 steps, towards 0.12 eV/Å. Atoms tagged 0 stayed where the potentials put them, and those tagged 2 moved as one body. The undoped stacks' and crystalline oxides' values were calculated beforehand in the DFT code, with the same PAW files. A threshold shift is the vacuum step of a blank, which is the same stack with a layer of HfO₂, less this stack's.", "check_against_measurements": "This method missed its check: for six elements, differences between mean shifts were 0.32 V off, where 0.25 was allowed and predicting no change gives 0.44. That supports a large change's direction, and not its size. The other quantities are unchecked. No measured shift was compared for Ra.", "limits": "There is no silicon channel, gate metal or fixed charge, and the layer was put at the interface by hand. The potentials have no explicit long-range electrostatics. PET-MAD's energies favour large dipoles more than r²SCAN's do, so it probably exaggerates differences between layers. The slab's free faces can set its gap. The melt's height is fixed by an assumed volume for each oxide, which the added thickness mostly repeats.", "note": "This is one small glass. Its step scatters from glass to glass by 0.6 to 1.2 V, depending on the layer, so only the mean of many is a prediction. A state's shares are as the DFT code divides it among the atoms, and another division would give other shares.", "zero_of_the_shifts": "The blank only adds HfO₂ to HfO₂, which should shift nothing, yet its vacuum step lies 0.26 ± 0.05 V from that of the stack with no layer, for an unknown cause. So the zero of these shifts is unsure by about that much, and those from the blank were mostly more negative than the measured ones.", "threshold_shift_of_all_cells_V": {"mean": -1.103, "standard_error": 0.084, "cells": 127, "mean_from_the_stack_with_no_layer": -0.842}, "r2SCAN": {"vacuum_step_hafnia_less_silica_eV": -0.92, "slab_gap_eV": 4.105, "highest_filled_state_shares": {"Si": 0.0, "O": 0.95, "Hf": 0.04, "Ra": 0.0, "La": 0.0}, "lowest_empty_state_shares": {"Si": 0.01, "O": 0.56, "Hf": 0.29, "Ra": 0.07, "La": 0.07}, "threshold_shift_V": -0.553, "largest_force_left_eV_per_angstrom": 0.177, "dopants": {"La": {"effective_coordination_number": 4.88, "oxygen_bond_angstrom": 2.394, "share_of_its_oxygens_on_Si": 0.61, "share_of_its_oxygens_on_Hf": 0.44}, "Ra": {"effective_coordination_number": 6.49, "oxygen_bond_angstrom": 2.818, "share_of_its_oxygens_on_Si": 0.24, "share_of_its_oxygens_on_Hf": 0.88}}, "Si_O_Si_bridges": 42, "oxygens_on_one_Si": 12, "O_O_bonds": 0}, "structure_from_the_learned_potentials": {"cell_angstrom": [10.5, 10.5, 30.0], "elements": "Si Si O O O O O Si O O Si O O O Si O O O Si O O Si Si O O O O Si O O O O Si O Si O Si O Si O O O O O Si O Si Si Si O O Si Si O O O O O O Si O O O O O Si O Si Si O Si O O O O Hf O Hf Hf Hf O O O O O O Hf Hf Hf O O O Hf Hf Hf O O O O O Hf O O O O Hf Hf O O Hf O Hf O O O Hf Hf O O O Hf Hf O O Hf O Hf Hf O Hf O Hf O O O O O O O O O O O O O Ra O O O O O La La La O O O Ra La Ra Ra O", "tags": "000111010100000011001001000110110001111011011111100000000101101100010110222122122112112112122112112122221111222212121212121111222122111111112222111111111111111111", "positions_angstrom": [[7.484, 8.54, 6.289], [7.099, 0.85, 6.278], [1.597, 6.34, 5.947], [6.955, 1.618, 11.885], [4.498, 5.305, 11.848], [5.805, 9.709, 12.045], [4.735, 9.194, 8.956], [2.187, 10.32, 11.133], [6.748, 2.186, 5.411], [0.575, 10.491, 11.248], [2.865, 2.581, 6.414], [6.34, 3.605, 7.522], [8.898, 7.745, 6.336], [1.711, 3.65, 5.978], [1.023, 4.974, 6.589], [5.766, 0.5, 7.178], [2.386, 3.675, 12.578], [9.932, 2.834, 11.668], [5.43, 6.338, 6.053], [4.28, 2.982, 5.774], [8.468, 10.14, 11.621], [6.027, 9.98, 8.428], [9.657, 0.68, 8.108], [3.909, 10.461, 16.864], [5.428, 6.012, 7.668], [2.886, 7.628, 7.904], [1.308, 4.886, 8.191], [3.777, 3.84, 11.847], [1.252, 6.258, 10.517], [9.919, 5.189, 6.397], [6.688, 0.214, 9.704], [6.804, 4.171, 12.379], [6.574, 5.019, 8.305], [10.076, 2.051, 8.902], [5.82, 3.424, 5.981], [1.461, 3.171, 10.087], [6.886, 0.083, 11.304], [4.667, 2.776, 12.78], [0.635, 6.99, 11.848], [6.456, 7.503, 5.623], [2.855, 1.02, 10.287], [9.823, 4.611, 9.747], [7.07, 8.876, 7.837], [1.83, 7.546, 12.752], [6.125, 5.381, 11.471], [6.408, 5.025, 9.92], [4.616, 9.073, 16.322], [6.294, 2.698, 12.892], [9.774, 9.622, 10.772], [3.097, 2.569, 8.014], [2.08, 8.963, 5.818], [1.762, 10.338, 6.648], [2.645, 7.499, 6.299], [8.332, 1.097, 7.298], [2.472, 10.2, 8.092], [7.482, 9.965, 5.478], [10.321, 6.966, 8.347], [2.589, 8.909, 10.35], [4.007, 6.961, 5.61], [0.424, 5.715, 9.25], [2.854, 10.211, 12.578], [2.395, 1.121, 5.893], [9.523, 9.965, 9.208], [3.971, 3.34, 10.327], [0.201, 0.15, 6.978], [9.241, 6.435, 7.226], [7.943, 5.784, 7.918], [10.346, 3.094, 10.145], [3.154, 8.936, 8.826], [10.258, 5.902, 12.714], [2.807, 2.489, 9.586], [5.884, 4.93, 5.325], [5.636, 4.172, 22.658], [5.639, 7.672, 22.652], [8.164, 0.679, 22.853], [5.892, 7.681, 20.439], [8.161, 7.677, 22.849], [4.38, 0.672, 24.236], [2.298, 1.16, 17.576], [9.63, 4.174, 24.248], [2.91, 7.669, 22.843], [1.141, 10.332, 16.659], [6.335, 4.267, 18.494], [0.389, 0.685, 22.654], [7.19, 2.528, 20.988], [7.149, 9.296, 20.995], [4.381, 4.17, 24.241], [7.729, 8.106, 16.676], [7.688, 0.675, 20.232], [5.67, 2.424, 24.615], [9.547, 10.319, 20.167], [0.385, 4.172, 22.664], [9.63, 7.675, 24.236], [0.824, 0.649, 20.501], [5.514, 5.981, 17.67], [3.23, 2.418, 24.67], [1.599, 9.458, 21.069], [4.196, 5.011, 16.583], [0.421, 9.427, 24.599], [1.361, 4.766, 14.944], [1.798, 9.423, 23.131], [0.388, 7.671, 22.654], [2.914, 0.675, 22.845], [3.231, 9.42, 24.657], [8.892, 0.356, 15.799], [4.362, 0.529, 20.714], [6.043, 4.158, 20.439], [2.806, 2.459, 16.154], [8.48, 5.93, 24.669], [9.633, 0.676, 24.239], [5.64, 0.682, 22.656], [1.794, 2.422, 23.144], [1.481, 6.19, 17.404], [5.669, 9.423, 24.603], [2.817, 0.651, 19.483], [7.046, 5.925, 23.141], [2.568, 3.987, 20.33], [8.161, 4.176, 22.861], [0.719, 1.997, 13.988], [3.231, 5.925, 24.667], [9.725, 0.114, 17.544], [7.048, 9.427, 23.14], [1.583, 2.457, 21.08], [6.849, 7.514, 18.635], [0.436, 3.982, 13.369], [7.018, 5.955, 21.027], [4.378, 7.67, 24.231], [1.793, 5.92, 23.143], [8.482, 9.426, 24.667], [2.303, 4.564, 16.698], [0.42, 5.927, 24.615], [7.046, 2.426, 23.146], [6.887, 6.306, 16.215], [4.356, 3.042, 20.505], [4.435, 9.067, 20.564], [2.248, 3.494, 18.464], [0.501, 1.366, 18.58], [4.008, 8.72, 14.845], [8.138, 1.108, 18.37], [5.789, 0.728, 19.483], [8.482, 2.425, 24.675], [5.669, 5.924, 24.608], [0.422, 2.422, 24.618], [2.91, 4.171, 22.858], [9.146, 3.798, 14.222], [9.516, 7.349, 20.366], [6.59, 6.722, 12.184], [10.068, 8.103, 11.233], [4.716, 6.065, 19.711], [9.352, 8.658, 17.791], [6.239, 9.365, 16.234], [8.06, 5.829, 14.035], [9.023, 1.382, 13.796], [4.246, 8.157, 12.653], [1.864, 5.749, 20.894], [4.394, 7.796, 17.318], [8.852, 7.69, 15.094], [1.025, 7.832, 15.37], [2.831, 1.516, 14.085], [6.147, 1.923, 16.938], [2.489, 7.764, 19.224], [6.735, 2.318, 14.362]]}, "structure_after_r2SCAN": {"cell_angstrom": [10.5, 10.5, 30.0], "elements": "Si Si O O O O O Si O O Si O O O Si O O O Si O O Si Si O O O O Si O O O O Si O Si O Si O Si O O O O O Si O Si Si Si O O Si Si O O O O O O Si O O O O O Si O Si Si O Si O O O O Hf O Hf Hf Hf O O O O O O Hf Hf Hf O O O Hf Hf Hf O O O O O Hf O O O O Hf Hf O O Hf O Hf O O O Hf Hf O O O Hf Hf O O Hf O Hf Hf O Hf O Hf O O O O O O O O O O O O O Ra O O O O O La La La O O O Ra La Ra Ra O", "tags": "000111010100000011001001000110110001111011011111100000000101101100010110222122122112112112122112112122221111222212121212121111222122111111112222111111111111111111", "positions_angstrom": [[7.484, 8.54, 6.289], [7.099, 0.85, 6.278], [1.597, 6.34, 5.947], [6.886, 1.744, 11.755], [4.621, 5.465, 11.792], [5.932, 9.767, 12.033], [4.735, 9.194, 8.956], [2.286, 10.397, 11.113], [6.748, 2.186, 5.411], [0.675, 10.605, 11.216], [2.865, 2.581, 6.414], [6.34, 3.605, 7.522], [8.898, 7.745, 6.336], [1.711, 3.65, 5.978], [1.023, 4.974, 6.589], [5.766, 0.5, 7.178], [2.398, 4.152, 12.465], [9.826, 2.769, 11.61], [5.43, 6.338, 6.053], [4.28, 2.982, 5.774], [8.551, 10.296, 11.595], [6.027, 9.98, 8.428], [9.657, 0.68, 8.108], [4.42, 10.688, 16.843], [5.428, 6.012, 7.668], [2.886, 7.628, 7.904], [1.308, 4.886, 8.191], [3.817, 4.032, 11.816], [1.306, 6.355, 10.473], [9.919, 5.189, 6.397], [6.728, 0.227, 9.665], [6.861, 4.268, 12.407], [6.574, 5.019, 8.305], [10.076, 2.051, 8.902], [5.82, 3.424, 5.981], [1.462, 3.124, 10.12], [6.955, 0.188, 11.266], [4.647, 2.929, 12.77], [0.807, 7.104, 11.845], [6.456, 7.503, 5.623], [3.0, 1.064, 10.258], [9.868, 4.634, 9.78], [7.07, 8.876, 7.837], [2.034, 7.636, 12.721], [6.245, 5.462, 11.452], [6.472, 5.012, 9.912], [5.069, 9.28, 16.265], [6.284, 2.79, 12.841], [9.865, 9.721, 10.79], [3.097, 2.569, 8.014], [2.08, 8.963, 5.818], [1.762, 10.338, 6.648], [2.645, 7.499, 6.299], [8.332, 1.097, 7.298], [2.472, 10.2, 8.092], [7.482, 9.965, 5.478], [10.321, 6.966, 8.347], [2.608, 8.954, 10.348], [4.007, 6.961, 5.61], [0.45, 5.737, 9.265], [2.976, 10.286, 12.543], [2.395, 1.121, 5.893], [9.571, 9.966, 9.212], [3.966, 3.478, 10.301], [0.201, 0.15, 6.978], [9.241, 6.435, 7.226], [7.943, 5.784, 7.918], [10.346, 3.088, 10.149], [3.154, 8.936, 8.826], [10.48, 6.029, 12.759], [2.843, 2.542, 9.6], [5.884, 4.93, 5.325], [6.325, 4.342, 22.654], [6.327, 7.843, 22.647], [8.852, 0.849, 22.848], [6.576, 7.868, 20.424], [8.849, 7.847, 22.845], [5.068, 0.842, 24.231], [2.919, 1.445, 17.601], [10.318, 4.345, 24.243], [3.598, 7.839, 22.838], [1.71, 10.887, 16.29], [6.992, 4.496, 18.452], [1.078, 0.855, 22.65], [7.879, 2.732, 20.966], [7.823, 9.467, 20.98], [5.07, 4.34, 24.237], [8.21, 8.394, 16.573], [8.347, 0.881, 20.206], [6.358, 2.594, 24.611], [10.176, 10.527, 20.329], [1.074, 4.343, 22.66], [10.318, 7.846, 24.232], [1.471, 0.814, 20.511], [6.099, 6.193, 17.66], [3.919, 2.588, 24.666], [2.256, 9.634, 21.056], [4.744, 5.247, 16.602], [1.11, 9.597, 24.594], [1.688, 5.044, 15.14], [2.486, 9.593, 23.127], [1.076, 7.841, 22.65], [3.602, 0.846, 22.841], [3.919, 9.59, 24.652], [9.195, 0.738, 15.705], [5.026, 0.677, 20.707], [6.737, 4.369, 20.394], [3.348, 2.718, 16.108], [9.168, 6.101, 24.665], [10.322, 0.847, 24.235], [6.329, 0.853, 22.652], [2.482, 2.593, 23.14], [2.068, 6.31, 17.563], [6.358, 9.594, 24.599], [3.493, 0.846, 19.48], [7.734, 6.095, 23.136], [3.238, 4.156, 20.351], [8.85, 4.346, 22.857], [0.949, 2.242, 13.971], [3.92, 6.096, 24.663], [10.304, 0.438, 17.254], [7.737, 9.597, 23.135], [2.255, 2.625, 21.079], [7.464, 7.775, 18.572], [0.754, 4.236, 13.647], [7.697, 6.145, 21.014], [5.067, 7.84, 24.226], [2.482, 6.09, 23.139], [9.171, 9.596, 24.663], [2.874, 4.741, 16.763], [1.109, 6.097, 24.611], [7.734, 2.597, 23.142], [7.377, 6.584, 16.153], [5.039, 3.285, 20.492], [5.121, 9.24, 20.598], [2.855, 3.594, 18.48], [1.13, 1.396, 18.559], [4.3, 8.957, 14.849], [8.858, 1.32, 18.379], [6.445, 0.895, 19.469], [9.17, 2.595, 24.67], [6.358, 6.094, 24.603], [1.11, 2.592, 24.614], [3.599, 4.342, 22.854], [9.343, 4.057, 14.264], [10.144, 7.775, 20.328], [6.762, 6.825, 12.084], [10.192, 8.223, 11.308], [5.393, 6.27, 19.7], [9.948, 9.012, 17.54], [6.681, 9.583, 16.073], [8.315, 6.096, 13.922], [9.166, 1.694, 13.597], [4.396, 8.241, 12.638], [2.578, 5.902, 20.94], [4.948, 8.013, 17.279], [9.268, 7.93, 14.979], [1.418, 7.873, 15.454], [2.95, 1.322, 14.317], [6.759, 2.045, 16.896], [3.17, 7.924, 19.299], [6.817, 2.344, 14.256]]}, "run_times": ["melt and quench of 2 cells with the learned potential PET-MAD, 64 runs (162 atoms): 2,928 to 5,736 s each on 4 vCPUs (AMD EPYC, Intel Xeon).", "r²SCAN relaxation, 128 runs (162 atoms): 255 to 2,929 s each on 16 vCPUs (AMD EPYC, Intel Xeon).", "HSE06 single point, 4 runs (162 atoms): 498 to 577 s each on 16 vCPUs (AMD EPYC)."]}